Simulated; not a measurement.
{"formula": "LaAl3O6", "space_group": "C2/c", "property": "phonon spectrum", "method": {"name": "harmonic phonons by finite displacements in r²SCAN", "program": "Our DFT code for the forces and phonopy 4.13 for the interpolation, with our own scripts for the force constants and sums", "known_error": "In our tests of r²SCAN, 11 of 136 crystals with a measured structure had an imaginary mode, and in 7 crystals whose lowest mode was at 20i to 73i cm⁻¹, VASP's lay within 9 cm⁻¹ of it."}, "notes": ["The LO–TO splitting is from Born charges and ε∞ found by perturbation theory in our DFT code with r²SCAN.", "The optical frequencies at Γ are without the shift of the longitudinal modes.", "The zone's boundary is listed only where a wave doubles the cell.", "A negative frequency is an imaginary one.", "Wavevectors q are in the reciprocal axes of the conventional cell.", "The remaining notes are on the crystal's structure and ground state.", "The gap in r²SCAN is typically 20 to 30% too narrow, by our tests."], "caution": "Some of these results are doubtful; see the notes after them.", "structure": {"cell": {"a": 10.785, "b": 8.888, "c": 6.23, "beta": 119.04}, "sites": [["La", "4e", 0, 0.1851, 0.25], ["Al", "4e", 0, 0.8084, 0.25], ["Al", "8f", 0.2042, 0.4411, 0.1754], ["O", "8f", 0.103, 0.2841, 0.0214], ["O", "8f", 0.1097, 0.0804, 0.6807], ["O", "8f", 0.1725, 0.4291, 0.4356]], "relaxed_in": "r²SCAN", "starting_structure": "a calculated one from the Alexandria database"}, "values": {"has_imaginary_modes": null, "highest_frequency_cm-1": 1016, "optical_frequencies_at_gamma_cm-1": [18, 82, 91, 109, 128, 132, 135, 148, 158, 200, 203, 203, 206, 219, 266, 276, 277, 279, 285, 287, 332, 333, 336, 348, 353, 360, 366, 406, 408, 421, 435, 449, 472, 475, 501, 520, 535, 537, 541, 596, 596, 601, 639, 651, 693, 720, 725, 760, 761, 842, 845, 846, 860, 931, 944, 960, 966], "highest_longitudinal_frequency_at_gamma_cm-1": 1016, "frequencies_at_zone_boundary_cm-1": {"q = (1, 0, 0)": [39, 59, 76, 78, 95, 98, 118, 122, 145, 148, 154, 182, 193, 201, 202, 228, 235, 240, 262, 280, 290, 300, 305, 309, 312, 334, 351, 355, 381, 406, 410, 425, 427, 437, 439, 452, 489, 497, 510, 535, 536, 574, 606, 607, 617, 626, 638, 655, 724, 761, 764, 769, 840, 841, 865, 885, 925, 962, 974, 979], "q = (1, 0, 1/2)": [46, 46, 90, 90, 117, 117, 142, 142, 158, 158, 174, 174, 192, 192, 235, 235, 241, 241, 270, 270, 284, 284, 306, 306, 328, 328, 361, 361, 381, 381, 414, 414, 428, 428, 450, 450, 471, 471, 521, 521, 553, 553, 565, 565, 606, 606, 721, 721, 751, 751, 752, 752, 846, 846, 884, 884, 936, 936, 968, 968], "q = (1/2, 1/2, 1/2)": [47, 63, 72, 76, 111, 128, 146, 147, 168, 168, 177, 188, 194, 205, 205, 219, 233, 241, 255, 264, 275, 285, 304, 320, 332, 340, 350, 362, 375, 395, 411, 421, 430, 436, 437, 449, 480, 485, 506, 513, 543, 557, 566, 586, 621, 628, 670, 714, 748, 750, 761, 780, 840, 849, 863, 872, 927, 956, 968, 984], "q = (0, 0, 1/2)": [53, 53, 76, 76, 122, 122, 149, 149, 153, 153, 184, 184, 208, 208, 224, 224, 234, 234, 253, 253, 278, 278, 304, 304, 337, 337, 347, 347, 403, 403, 414, 414, 420, 420, 441, 441, 472, 472, 532, 532, 567, 567, 583, 583, 608, 608, 676, 676, 750, 750, 778, 778, 853, 853, 854, 854, 942, 942, 984, 984], "q = (1/2, 1/2, 0)": [54, 56, 83, 84, 97, 98, 106, 119, 121, 130, 145, 182, 193, 198, 209, 211, 238, 252, 268, 274, 275, 292, 301, 321, 337, 340, 346, 348, 370, 385, 404, 418, 436, 452, 452, 466, 476, 497, 507, 527, 553, 574, 594, 601, 606, 627, 654, 678, 732, 744, 761, 763, 842, 845, 860, 888, 941, 946, 961, 990]}, "dispersion_cm-1": {"(ζ, 0, 0)": {"ζ = 0": [0, 0, 0, 18, 91, 109, 128, 129, 132, 135, 148, 158, 200, 203, 203, 206, 219, 266, 276, 277, 282, 285, 288, 332, 333, 336, 352, 360, 366, 382, 406, 408, 431, 435, 472, 474, 475, 501, 520, 535, 537, 541, 597, 601, 615, 650, 651, 693, 720, 725, 761, 762, 842, 845, 860, 910, 931, 944, 960, 997], "ζ = 1/12*": [-6, 11, 19, 25, 92, 109, 127, 129, 131, 135, 148, 159, 197, 201, 205, 208, 220, 266, 275, 277, 281, 286, 288, 332, 334, 336, 350, 360, 367, 382, 407, 408, 431, 435, 471, 471, 479, 502, 520, 530, 536, 546, 595, 603, 614, 646, 654, 692, 720, 726, 761, 762, 842, 845, 860, 910, 931, 944, 960, 997], "ζ = 1/2*": [46, 61, 64, 81, 101, 102, 116, 121, 134, 143, 147, 168, 175, 191, 212, 218, 230, 259, 264, 269, 286, 289, 298, 323, 325, 337, 355, 364, 380, 388, 409, 415, 422, 429, 457, 467, 484, 502, 510, 528, 546, 580, 591, 595, 621, 624, 661, 669, 721, 744, 761, 763, 838, 848, 858, 901, 934, 948, 962, 993], "ζ = 1": [39, 59, 76, 78, 95, 98, 118, 122, 145, 148, 154, 182, 193, 201, 202, 228, 235, 240, 262, 280, 290, 300, 305, 309, 312, 334, 351, 355, 381, 406, 410, 425, 427, 437, 439, 452, 489, 497, 510, 535, 536, 574, 606, 607, 617, 626, 638, 655, 724, 761, 764, 769, 840, 841, 865, 885, 925, 962, 974, 979]}, "(0, ζ, 0)": {"ζ = 0": [0, 0, 0, 18, 82, 91, 109, 128, 132, 135, 158, 181, 200, 203, 203, 206, 219, 268, 276, 279, 281, 285, 287, 333, 336, 348, 353, 360, 366, 373, 406, 408, 421, 449, 461, 473, 475, 501, 521, 537, 538, 541, 596, 601, 607, 639, 651, 693, 725, 760, 761, 783, 842, 845, 846, 868, 931, 960, 966, 981], "ζ = 1/6*": [-12, 20, 35, 35, 84, 93, 108, 127, 132, 133, 161, 174, 198, 202, 207, 208, 221, 270, 274, 277, 284, 285, 290, 328, 332, 349, 352, 364, 364, 376, 407, 407, 421, 449, 460, 468, 481, 501, 515, 537, 541, 544, 596, 600, 609, 636, 651, 692, 725, 760, 760, 782, 842, 844, 849, 869, 930, 960, 967, 981], "ζ = 1/2*": [29, 49, 66, 85, 96, 98, 107, 119, 132, 138, 147, 174, 188, 201, 207, 220, 230, 260, 265, 280, 290, 297, 300, 312, 314, 348, 352, 356, 374, 385, 410, 417, 422, 450, 453, 458, 489, 498, 501, 539, 541, 564, 589, 603, 620, 623, 649, 681, 724, 760, 761, 777, 840, 842, 857, 876, 928, 961, 971, 979], "ζ = 1": [39, 59, 76, 78, 95, 98, 118, 122, 145, 148, 154, 182, 193, 201, 202, 228, 235, 240, 262, 280, 290, 300, 305, 309, 312, 334, 351, 355, 381, 406, 410, 425, 427, 437, 439, 452, 489, 497, 510, 535, 536, 574, 606, 607, 617, 626, 638, 655, 724, 761, 764, 769, 840, 841, 865, 885, 925, 962, 974, 979]}, "(0, 0, ζ)": {"ζ = 0": [0, 0, 0, 18, 91, 98, 109, 129, 132, 135, 148, 158, 200, 203, 206, 209, 219, 266, 276, 277, 280, 285, 301, 332, 333, 336, 352, 360, 366, 376, 406, 408, 426, 435, 472, 475, 476, 501, 520, 535, 537, 541, 597, 601, 622, 650, 651, 693, 720, 725, 761, 822, 842, 845, 857, 860, 931, 944, 960, 1015], "ζ = 1/4*": [47, 54, 55, 80, 97, 101, 123, 143, 145, 156, 159, 180, 194, 198, 206, 215, 228, 243, 269, 274, 283, 294, 294, 316, 319, 334, 345, 361, 382, 391, 408, 408, 431, 436, 458, 467, 487, 491, 510, 524, 534, 565, 580, 605, 611, 638, 658, 688, 733, 742, 760, 809, 844, 848, 857, 861, 935, 944, 965, 1006], "ζ = 1/2": [53, 53, 76, 76, 122, 122, 149, 149, 153, 153, 184, 184, 208, 208, 224, 224, 234, 234, 253, 253, 278, 278, 304, 304, 337, 337, 347, 347, 403, 403, 414, 414, 420, 420, 441, 441, 472, 472, 532, 532, 567, 567, 583, 583, 608, 608, 676, 676, 750, 750, 778, 778, 853, 853, 854, 854, 942, 942, 984, 984]}}, "density_of_states": {"bin_width_cm-1": 100, "percent_of_modes": [8, 15, 15, 13, 13, 10, 6, 7, 7, 7, 0], "percent_imaginary": "<0.1"}, "mean_frequency_cm-1": null, "zero_point_energy_meV_per_atom": null, "vibrational_entropy_J_per_K_mol_atoms": null, "isochoric_heat_capacity_J_per_K_mol_atoms": null}, "ground_state": {"method": "r²SCAN", "program": "our DFT code", "energy_above_hull_meV_per_atom": 103, "magnetic_order": "none"}, "notes_on_the_results": {"notes": ["The force constants are from frozen waves at 6 distinct wavevectors, on a superlattice that is at least 12 Å across. One more wave was calculated, where the interpolation was imaginary.", "It isn't settled whether any mode is imaginary. The lowest calculated mode is 6i cm⁻¹ at q = (0, 1/4, 0). That mode's stiffness is within the calculation's noise of zero. It has 64% of its kinetic energy on La, 25% on O and 11% on Al. La moves furthest.", "The sums over the modes don't count as values, since they need every mode to be real, which is in doubt. With every imaginary mode taken as a real one of the same size, the sums over the zone give a mean frequency of 438 cm⁻¹, a zero-point energy of 81.5 meV per atom, and at 298 K an entropy of 17.1 and a heat capacity of 17.1 J/(K·mol of atoms).", "The dispersion's lines are in the reciprocal axes of the conventional cell, and run from Γ up to the wave that doubles the primitive cell. A point with * is interpolated, which is least sure for the lowest branches, and can make a real mode imaginary. At ζ = 0 the longitudinal modes have their shift for that direction. A mode with * that lies below the lowest calculated one may be the interpolation's own error. Here the interpolation may well make the lowest modes too soft."]}, "run_times": {"this_property": ["Our DFT code, r²SCAN single point, 2 runs (20 atoms): 19 s (80 k-points) and 20 s (4×4×4 k-mesh) on 4 vCPUs (AMD EPYC).", "Our DFT code, r²SCAN single point, 156 runs: from 8 s (20 atoms, 4×4×4 k-mesh) to 2.0 min (160 atoms, 10 k-points) on 16 vCPUs (AMD EPYC), summing to 73 min.", "Our DFT code, r²SCAN DFPT permittivity and Born charges with their ground state (20 atoms, 36 k-points, further k-points of its own for the field's response): 31 s on 16 vCPUs (AMD EPYC).", "phonopy, phonon spectrum and thermal properties from given force constants (20 atoms): 7 s on 4 vCPUs (AMD EPYC).", "phonopy, phonon density of states from given force constants (20 atoms): 3 s on 4 vCPUs (AMD EPYC).", "phonopy, phonon dispersion from given force constants (20 atoms): 2 s on 4 vCPUs (AMD EPYC).", "Together these used 20 vCPU-hours."]}}